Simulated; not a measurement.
{"formula": "CaZnSbF", "space_group": "P4/nmm", "property": "band gap", "method": {"name": "HSE06, without phonons or spin–orbit coupling, but for the values that name the coupling", "program": "dft"}, "notes": ["HSE06's band edges were sought on its k-mesh, at points where the ground state's bands lie at or near their edges, and where its own levels pointed to a narrower gap. So a place that symmetry doesn't fix is usually taken from those bands, and is only rough.", "The change that spin–orbit coupling makes to the gap is from HSE06 made self-consistent with it.", "In our tests on 16 gaps under 4 eV, HSE06 with the coupling was 0.2 eV narrower than measured on average, and it can be 1 eV narrower in an ionic crystal.", "Coordinates of k are in the reciprocal axes of the conventional cell."], "values": {"band_gap_eV": 0.91, "gap_type": "indirect", "valence_top_at": "near k = (0.2, 0, 0.5)", "conduction_bottom_at": "Γ", "least_direct_gap_eV": 0.96, "least_direct_gap_at": "Γ", "band_gap_with_spin_orbit_eV": 0.73, "gap_type_with_spin_orbit": "direct, or nearly so", "least_direct_gap_with_spin_orbit_eV": 0.73}, "structure": {"origin_choice": 2, "cell": {"a": 4.162, "c": 9.204}, "sites": [["Ca", "2c", 0.25, 0.25, 0.3717], ["Zn", "2a", 0.75, 0.25, 0], ["Sb", "2c", 0.25, 0.25, 0.812], ["F", "2b", 0.75, 0.25, 0.5]], "relaxed_in": "r²SCAN", "starting_structure": "a calculated one from the Alexandria database"}, "ground_state": {"method": "r²SCAN", "program": "dft", "energy_above_hull_meV_per_atom": 44, "band_gap_eV": 0.54, "band_gap_with_spin_orbit_eV": 0.37, "magnetic_order": "none"}, "notes_on_the_results": {"on_the_method": {"known_error": "In our tests on 27 semiconductors to which it gave under 1 eV, HSE06 missed the measured gap by 0.2 eV on average."}}, "run_times": {"this_property": ["HSE06 single point with band energies, 2 runs (8 atoms): 14 s (32 k-points, bands at 1 k-point) and 31 s (147 k-points, bands at 4 k-points) on 16 vCPUs (AMD EPYC).", "HSE06+SOC single point with band energies (8 atoms, 32 k-points, bands at 1 k-point): 1.8 min on 16 vCPUs (AMD EPYC).", "Together these used 41 vCPU-minutes."]}}